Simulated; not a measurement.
{"formula": "CaSn(CO3)2", "space_group": "R-3", "property": "elastic stiffness", "method": {"name": "r²SCAN, from the stresses under strains of about 1% with the atoms relaxed, at 0 K", "program": "dft", "known_error": "In our tests of r²SCAN on semiconductors and insulators without moments, the bulk modulus was typically 6% from the measured one (167 crystals), and the shear modulus 4%, mostly too high (57)."}, "notes": ["The constants are the independent ones, in Voigt's notation, with x along a and y in the plane of a and b.", "The first three moduli are a polycrystal's, as Hill's means of Reuss's and Voigt's bounds, and they give the sound speeds and the Debye temperature. The hydrostatic bulk modulus is a single crystal's, in the limit of zero pressure. The minimum conductivity is Cahill's estimate of what vibrations alone would carry in the same solid fully disordered, at high temperature, and isn't the crystal's.", "An elastically stable crystal can still have unstable vibrations.", "The values leave out spin–orbit coupling.", "The remaining notes are on the crystal's structure and ground state.", "The gap in r²SCAN is typically 20 to 30% too narrow, by our tests."], "caution": "Some of these results are doubtful; see the notes after them.", "structure": {"cell": {"a": 5.108, "c": 17.47}, "sites": [["Ca", "3a", 0, 0, 0], ["Sn", "3b", 0, 0, 0.5], ["C", "6c", 0, 0, 0.2528], ["O", "18f", 0.0253, 0.2637, 0.7474]], "relaxed_in": "r²SCAN", "starting_structure": "a calculated one from the Alexandria database"}, "values": {"bulk_modulus_GPa": 76.9, "shear_modulus_GPa": 24.8, "young_modulus_GPa": 67.3, "poisson_ratio": 0.35, "elastically_stable": true, "elastic_constants_GPa": {"C11": 137, "C12": 66.1, "C13": 62.0, "C33": 76.4, "C44": 27.8, "C14": 16.7, "C15": -2.7}, "density_g_per_cm3": 3.52, "hydrostatic_bulk_modulus_GPa": 72.5, "bulk_modulus_bounds_GPa": [72.5, 81.3], "shear_modulus_bounds_GPa": [20.7, 29.0], "universal_anisotropy_index": 2.1, "bulk_over_shear_modulus": 3.1, "young_moduli_along_x_y_z_GPa": [67.9, 67.9, 38.6], "linear_compressibilities_along_x_y_z_per_TPa": [1.83, 1.83, 10.1], "longitudinal_sound_speed_km_per_s": 5.59, "transverse_sound_speed_km_per_s": 2.66, "mean_sound_speed_km_per_s": 2.99, "debye_temperature_K": 377, "minimum_lattice_thermal_conductivity_W_per_m_K": 1.1}, "ground_state": {"method": "r²SCAN", "program": "dft", "energy_above_hull_meV_per_atom": 112, "magnetic_order": "none"}, "notes_on_the_results": {"notes": ["The crystal is so anisotropic that its polycrystal's shear modulus, and what follows from that, is only a rough guide."]}, "run_times": {"this_property": ["r²SCAN relaxation in a fixed cell for the elastic constants, 5 runs (10 atoms, 196 k-points): from 5 s (1 step) to 15 s (5 steps) on 16 vCPUs (AMD EPYC), summing to 60 s."]}}